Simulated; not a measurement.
{"formula": "HfGe2O6", "space_group": "C2/c", "property": "Seebeck coefficient against doping and temperature", "of": {"carriers": "electrons"}, "method": {"name": "Boltzmann equation at a constant relaxation time, on HSE06's bands with spin–orbit coupling, as our own script fitted them to its levels and r²SCAN's", "program": "The DFT code and BoltzTraP2 26.3.1"}, "notes": ["BoltzTraP2 interpolated the bands from 166 k-points that symmetry leaves distinct, and misses further points near the edges by about 2 meV.", "Each mass is that of one parabolic band with as many electrons and the same conductivity or Seebeck coefficient.", "The values without an axis are for grains of all orientations side by side. In so low a symmetry the axes are the conductivity's principal ones, which are found anew at each doping and temperature.", "While one sign of carrier conducts, the coefficient depends on how the relaxation time changes with energy, and not on its length. The second set of values has scattering in proportion to the density of states, which in doped crystals missed measurements by more, nearly always falling short, and sometimes had the wrong sign.", "The highest power factor is sought among the dopings of 10¹⁷ to 10²¹ per cm³ that give the coefficient the carriers' own sign, and leave the Fermi level within 0.5 eV of the gap.", "Doping only moves the Fermi level in the static crystal's bands, which is crude at 10²¹ per cm³. Phonon drag and polarons are left out, and whether the crystal can be so doped or so heated isn't calculated.", "The remaining notes are on the crystal's structure and ground state.", "The gap in r²SCAN is typically 20 to 30% too narrow, by our tests."], "caution": "Some of these results are doubtful; see the notes after them.", "structure": {"cell": {"a": 10.187, "b": 9.296, "c": 5.649, "beta": 109.46}, "sites": [["Hf", "4e", 0, 0.107, 0.25], ["Ge", "8f", 0.2012, 0.417, 0.2505], ["O", "8f", 0.1147, 0.0627, 0.6298], ["O", "8f", 0.134, 0.4913, 0.953], ["O", "8f", 0.1456, 0.2405, 0.2303]], "relaxed_in": "r²SCAN", "starting_structure": "a calculated one from the Alexandria database"}, "values": {"net_doping_per_cm3": [1e+18, 1e+19, 1e+20, 1e+21], "seebeck_coefficient_microvolt_per_K": {"300 K": [-415, -224, -76, null], "600 K": [-508, -312, -136, -46], "900 K": [-565, -368, -184, -63]}, "seebeck_coefficient_with_scattering_by_density_of_states_microvolt_per_K": {"300 K": [-363, -177, -46, null], "600 K": [-453, -259, -90, -2], "900 K": [-504, -308, -126, -10]}, "seebeck_coefficient_by_axis_microvolt_per_K": {"best conducting": {"300 K": [-417, -225, -78, null], "600 K": [-511, -315, -140, -50], "900 K": [-570, -373, -190, -69]}, "second": {"300 K": [-416, -224, -76, null], "600 K": [-509, -313, -138, -50], "900 K": [-568, -371, -187, -68]}, "third": {"300 K": [-411, -220, -70, null], "600 K": [-498, -302, -124, -11], "900 K": [-547, -350, -162, -18]}}, "conductivity_over_relaxation_time_1e18_per_ohm_m_s": {"300 K": [0.052, 0.52, 4.9, null], "600 K": [0.049, 0.49, 4.7, 34], "900 K": [0.047, 0.46, 4.4, 33]}, "conductivity_over_relaxation_time_by_axis_1e18_per_ohm_m_s": {"best conducting": {"300 K": [0.066, 0.65, 6.3, null], "600 K": [0.063, 0.63, 6.1, 50], "900 K": [0.061, 0.61, 5.9, 48]}, "second": {"300 K": [0.057, 0.57, 5.4, null], "600 K": [0.055, 0.54, 5.2, 41], "900 K": [0.052, 0.52, 5.0, 40]}, "third": {"300 K": [0.034, 0.33, 2.9, null], "600 K": [0.03, 0.3, 2.7, 12], "900 K": [0.027, 0.27, 2.4, 11]}}, "fermi_level_above_the_conduction_band_bottom_eV": {"300 K": [-0.06, 0.01, 0.13, null], "600 K": [-0.17, -0.05, 0.12, 0.5], "900 K": [-0.31, -0.13, 0.08, 0.48]}, "conductivity_mass_in_electron_masses": {"300 K": [0.54, 0.54, 0.58, null], "600 K": [0.57, 0.57, 0.6, 0.83], "900 K": [0.61, 0.61, 0.64, 0.86]}, "seebeck_mass_in_electron_masses": {"300 K": [0.54, 0.55, 0.56, null], "600 K": [0.56, 0.56, 0.58, 0.76], "900 K": [0.58, 0.58, 0.6, 0.72]}, "highest_power_factor_over_relaxation_time_1e10_W_per_m_K2_s": {"300 K": 3.1, "600 K": 8.7, "900 K": 16}, "doping_at_that_power_factor_per_cm3": {"300 K": 4e+19, "600 K": 1e+20, "900 K": 3e+20}, "seebeck_coefficient_at_that_power_factor_microvolt_per_K": {"300 K": -130, "600 K": -132, "900 K": -124}, "gap_of_these_bands_eV": 5.96}, "ground_state": {"method": "r²SCAN", "program": "dft", "energy_above_hull_meV_per_atom": 63, "magnetic_order": "none"}, "notes_on_the_results": {"notes": ["The bands are r²SCAN's, corrected by a fit to HSE06's own levels at 38 k-points. Near the edges the fit misses a point that is left out of it by about 7 meV, on average.", "The bands have a gap of 5.96 eV, against a gap of 4.75 eV in r²SCAN with spin–orbit coupling.", "Within 0.3 eV of their bottom, the conduction bands have minima at Γ (one valley).", "A null Seebeck coefficient at one doping is where the Fermi level would lie over 0.5 eV beyond the gap, which wasn't calculated."], "on_the_method": {"known_error": "In our only tests with gaps over 1 eV in r²SCAN, on three oxides and TiCoSb, whose gaps reach 2.2 eV, it fell short of all 14 measured coefficients, typically by a third."}}, "run_times": {"this_property": ["r²SCAN+SOC single point with band energies, 5 runs (18 atoms, 36 k-points): from 16 s (bands at 8 k-points) to 50 s (bands at 54 k-points) on 16 vCPUs (AMD EPYC), summing to 2.5 min.", "Gaussian-process model of a hybrid's correction to the bands, 3 runs: 1 to 2 s each on 4 vCPUs (AMD EPYC), summing to 4 s.", "HSE06+SOC single point with band energies, 3 runs (18 atoms, 18 k-points, light settings): from 97 s (bands at 9 k-points) to 99 s (bands at 12 k-points) on 32 vCPUs (AMD EPYC), summing to 4.9 min.", "BoltzTraP2, band interpolation and Boltzmann transport (18 atoms, 16 bands, 166 irreducible k-points): 5 s on 4 vCPUs (AMD EPYC).", "BoltzTraP2, band interpolation and search for valleys (18 atoms, 16 bands, 166 irreducible k-points): 2 s on 4 vCPUs (AMD EPYC).", "Together these used 3.3 vCPU-hours."]}}